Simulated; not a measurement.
{"formula": "Ba3NpTi2O9", "space_group": "P-3m1", "property": "relaxed structure and formation energy", "method": {"name": "r²SCAN+U (U = 1 eV on Np and 1.4 eV on Ti)", "program": "dft", "known_error": "On 18 oxides and halides of Np and Pu in our tests, each left out of the fit of its elements' energies, it missed measured formation enthalpies by 0.04 eV per atom on average, but, partly against estimated enthalpies, it put some halides 0.05 to 0.27 too low."}, "notes": ["A learned potential took the relaxation's first steps, and DFT finished it. No distortion of lower symmetry was looked for, except any that an order of spins or orbitals brings, so the crystal may be unstable against one.", "The values with spin–orbit coupling rest on a further run, with no atom moved and the spins started along c. All the others leave it out.", "The hull is built from a list of measured and predicted phases of these elements, in the same method. Most of those were relaxed by a learned potential and then loosely by DFT, which in a few left the potential's cell as it was.", "The energies of the metals with a U, and of O₂, F₂ and Cl₂, each have a shift that is fitted to measured formation enthalpies.", "A label such as Ba1 counts that element's sites, in the structure's order.", "The formation energy is relative to bcc Ba, Np's fitted energy, Ti's fitted energy and O₂'s fitted energy.", "Our list of phases has no other structure of this formula, so none was compared.", "The moments on neptunium are the spins alone, without the orbital moment, which opposes the spin and is usually as large or larger. The real moments on neptunium, and their order, may be quite different, or they may vanish.", "Neptunium has no stable isotope, so this crystal is radioactive.", "Its gap is called direct or indirect in the zone of the magnetic cell, which is twice as large as the crystal's primitive cell and folds its bands.", "The formation energy isn't corrected for spin–orbit coupling.", "In our tests on NpO₂ and PuO₂, the gap in r²SCAN+U was 0.9 to 1.4 eV too narrow (against the measured gaps in McCleskey et al., J. Appl. Phys. 113, 013515, 2013).", "With spin–orbit coupling a gap in r²SCAN+U is usually too narrow, so it needn't be nearer the real one than the gap without.", "r²SCAN+U can choose the wrong magnetic order, or give one to a crystal that really has none."], "caution": "Some of these results are doubtful; see the notes after them.", "values": {"formation_energy_eV_per_atom": -3.405, "energy_above_hull_meV_per_atom": 18, "band_gap_eV": 1.67, "gap_is_direct": true, "least_direct_gap_eV": 1.67, "density_g_per_cm3": 6.94, "volume_Å3_per_atom": 14.18, "magnetic_order": "antiferromagnetic", "kind_of_order_is_decided_in_this_method": true, "net_moment_μB_per_formula_unit": 0.0, "band_gap_with_spin_orbit_eV": 1.49, "dimensions_of_bonding": 3, "is_polar": false, "nearest_neighbours_Å": {"Ti–O": 1.96, "Np–O": 2.22, "Ba–O": 2.84}, "neighbours": {"Ba1": "12 O (6 at 2.90 and 6 at 2.92 Å) [BaO₁₂ cuboctahedron]", "Ba2": "12 O (3 at 2.84, 6 at 2.92 and 3 at 3.08 Å) [BaO₁₂ cuboctahedron]", "Np": "6 O at 2.22 Å [NpO₆ octahedron]", "Ti": "6 O (3 at 1.96 and 3 at 2.04 Å) [TiO₆ octahedron]", "O1": "2 Ti at 2.04 Å (180° apart) and 4 Ba (2 at 2.84 and 2 at 2.92 Å)", "O2": "1 Ti at 1.96 Å, 1 Np at 2.22 Å and 4 Ba (1 at 2.90, 2 at 2.92 and 1 at 3.08 Å)"}, "shortest_distances_of_other_pairs_Å": {"Ba–Ti": 3.43, "Ba–Np": 3.61}, "lowest_mixture_of_other_formulas": [{"formula": "BaTiO3", "space_group": "R3m", "share_of_atoms": 0.667, "formation_energy_eV_per_atom": -3.412, "structure_is_from": "the Materials Project"}, {"formula": "BaNpO3", "space_group": "Pnma", "share_of_atoms": 0.333, "formation_energy_eV_per_atom": -3.444, "structure_is_by_analogy": true}], "energy_above_that_mixture_meV_per_atom": 18}, "structure": {"cell": {"a": 5.833, "c": 7.216}, "sites": [["Ba", "1a", 0, 0, 0], ["Ba", "2d", "1/3", "2/3", 0.317], ["Np", "1b", 0, 0, 0.5], ["Ti", "2d", "1/3", "2/3", 0.8412], ["O", "3e", 0.5, 0, 0], ["O", "6i", 0.1762, 0.8238, 0.6831]], "relaxed_in": "r²SCAN+U (U = 1 eV on Np and 1.4 eV on Ti)", "before_relaxation": {"source": "a calculated one from the Alexandria database", "space_group": "P-3m1", "cell": {"a": 5.862, "c": 7.232}, "sites": [["Ba", "1a", 0, 0, 0], ["Ba", "2d", "1/3", "2/3", 0.3216], ["Np", "1b", 0, 0, 0.5], ["Ti", "2d", "1/3", "2/3", 0.844], ["O", "3e", 0.5, 0, 0], ["O", "6i", 0.1733, 0.8267, 0.6778]]}}, "notes_on_the_results": {"notes": ["The lowest orders that were compared lie within 1 meV per magnetic atom of each other, so in this method the crystal would order only below about 10 K, if at all, unless other pairs of spins couple more strongly.", "Through its 12 O, Ba1 shares faces with 6 Ba, 2 Np and 6 Ti, and corners with 12 Ba. Through its 12 O, Ba2 shares faces with 6 Ba, 3 Np and 5 Ti, and corners with 12 Ba. Through its 6 O, Np shares faces with 8 Ba, and corners with 6 Ti. Through its 6 O, Ti shares faces with 8 Ba, and corners with 3 Np and 3 Ti (Ti–O–Ti 180°).", "Occupations of the f and d shells' natural orbitals, out of 1 for each spin, with U = 1 eV on Np and 1.4 eV on Ti: Np, majority 0.99 × 3, 0.14 × 3, 0.00 and minority 0.11 × 3, 0.04 × 3, 0.00; Ti, 0.29 × 2, 0.18, 0.17 × 2 in both spins. These 5f orbitals are found without spin–orbit coupling, which would mix them, so the real states are combinations of them.", "The electrons with a U may settle in several states, and this is the lowest that a search found in this cell."]}, "run_times": {"relaxation_and_ground_state": ["The learned potential PET-OMat, first guess at the structure, which DFT may not use (15 atoms): 6 s on 4 vCPUs (Intel Xeon).", "r²SCAN+U single point, 13 runs: from 6 s (15 atoms, 36 k-points, light settings) to 3.2 min (15 atoms, 4×4×4 k-mesh, spin-polarised) on 4 vCPUs (Intel Xeon), summing to 14 min.", "r²SCAN+U single point, 4 runs (spin-polarised): from 19 s (15 atoms, 288 k-points) to 1.8 min (30 atoms, 144 k-points) on 16 vCPUs (Intel Xeon), summing to 3.2 min.", "r²SCAN+U search for the lowest filling of the orbitals, 2 runs (spin-polarised, light settings): 35 s (30 atoms, 9 k-points) and 5.0 min (15 atoms, 18 k-points) on 4 vCPUs (Intel Xeon).", "r²SCAN+U relaxation (15 atoms, 100 k-points, spin-polarised, 9 steps): 2.0 min on 16 vCPUs (Intel Xeon).", "r²SCAN+U single point with band energies, 3 runs (30 atoms, spin-polarised): from 28 s (24 k-points, bands at 10 k-points) to 2.7 min (144 k-points, bands at 74 k-points) on 16 vCPUs (Intel Xeon), summing to 5.5 min.", "r²SCAN+U+SOC single point with band energies, 2 runs (30 atoms, 24 k-points): 4.5 min (bands at 10 k-points) and 68 min (with a search for the band edges over many further k-points) on 16 vCPUs (Intel Xeon).", "Together these used 23 vCPU-hours."]}}